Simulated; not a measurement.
{"formula": "Hf2Ti4Ga3C3", "space_group": "C2/c", "property": "electric field gradients and quadrupole couplings", "method": {"name": "r²SCAN", "program": "dft", "known_error": "In our tests on 74 crystals, 83 quadrupole couplings of various elements lay typically 10% from the measured ones, and within 25% four times in five, though small ones can be far off."}, "notes": ["The gradients are for atoms at rest. Vzz is the tensor's principal value of largest size. A coupling is the size of eQVzz/h, for the isotope's tabulated quadrupole moment Q (Stone, IAEA, INDC(NDS)-0833, 2021). A site's number counts its element's sites in the structure's order.", "Spin–orbit coupling is left out, which can move the gradients at and beside Hf. In our tests it moved some heavy elements' by next to nothing, and Bi's in Bi₂Se₃ by over half."], "values": {"sites": {"Hf": {"Vzz_1e21_V_per_m2": 11.2, "asymmetry": 0.01, "isotope": "177Hf", "quadrupole_coupling_size_MHz": 916, "highest_NQR_line_MHz": 196}, "Ti1": {"Vzz_1e21_V_per_m2": 1.86, "asymmetry": 0.14, "isotope": "49Ti", "quadrupole_coupling_size_MHz": 11.1, "highest_NQR_line_MHz": 2.38}, "Ti2": {"Vzz_1e21_V_per_m2": 1.85, "asymmetry": 0.15, "isotope": "49Ti", "quadrupole_coupling_size_MHz": 11.1, "highest_NQR_line_MHz": 2.36}, "Ga1": {"Vzz_1e21_V_per_m2": -14.2, "asymmetry": 0.28, "Vzz_axis": "at 36° to its shortest bond (to Ti)", "isotope": "69Ga", "quadrupole_coupling_size_MHz": 58.9, "highest_NQR_line_MHz": 29.8}, "Ga2": {"Vzz_1e21_V_per_m2": -14.3, "asymmetry": 0.27, "Vzz_axis": "at 35° to its shortest bond (to Ti)", "isotope": "69Ga", "quadrupole_coupling_size_MHz": 59.3, "highest_NQR_line_MHz": 30.0}, "C1": {"Vzz_1e21_V_per_m2": 0.42, "asymmetry": 0.11}, "C2": {"Vzz_1e21_V_per_m2": 0.33, "asymmetry": 0.49}}}, "structure": {"cell": {"a": 9.4, "b": 5.428, "c": 13.777, "beta": 103.09}, "sites": [["Hf", "8f", 0.0494, 0.0823, 0.9001], ["Ti", "8f", 0.1104, 0.4145, 0.0818], ["Ti", "8f", 0.2241, 0.4177, 0.4182], ["Ga", "4e", 0, 0.499, 0.25], ["Ga", "8f", 0.2087, 0.1251, 0.2501], ["C", "4c", 0.25, 0.25, 0], ["C", "8f", 0.0838, 0.2514, 0.5]], "relaxed_in": "r²SCAN", "starting_structure": "a calculated one from the Open Quantum Materials Database"}, "ground_state": {"method": "r²SCAN", "program": "dft", "energy_above_hull_meV_per_atom": 0, "magnetic_order": "none"}, "notes_on_the_results": {"notes": ["By Löwdin's projections, Ga1's p orbital along the axis of Vzz holds 1.08 electrons, and the two across it 0.70 each on average; Ga2's p orbital along the axis of Vzz holds 1.08 electrons, and the two across it 0.70 each on average. These counts move charge from anions to cations, so they compare only between sites with like neighbours, and to about 0.03 electron. In our tests such counts followed large changes of a gradient, but not always those of about 10%.", "At Hf, Ti1, Ti2, C1 and C2, a coarser mesh of k-points may change the gradient by up to a quarter, or by 0.04 × 10²¹ V/m² where it is small."]}, "run_times": {"this_property": ["r²SCAN single point with electric field gradients, 2 runs (24 atoms): 21 s (300 k-points) and 38 s (576 k-points) on 16 vCPUs (AMD EPYC).", "r²SCAN single point (24 atoms, 300 k-points): 79 s on 16 vCPUs (Intel Xeon).", "Together these used 37 vCPU-minutes."]}}